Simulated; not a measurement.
{"formula": "La3Ni2Au4", "space_group": "C2/m", "property": "plasma frequency and Fermi velocity", "method": {"name": "r²SCAN", "program": "The DFT code and BoltzTraP2 26.3.1", "known_error": "In our tests on 28 metals, its plasma frequencies missed the measured ones by 13% in the median and were mostly too high, most of all in the magnets Fe and FeSn, at 1.7 and 2.6 times the measured."}, "notes": ["BoltzTraP2 interpolated the bands from 2186 irreducible k-points. The sums over the Fermi surface are at 300 K, without spin–orbit coupling. The plasma frequency is Drude's, unscreened. All electrons are taken to have one mean free path λ, which isn't calculated. Correlations that make electrons heavier are left out."], "values": {"plasma_frequency_eV": 3.69, "rms_fermi_velocity_1e5_m_per_s": 4.08, "resistivity_times_mean_free_path_1e-16_ohm_m2": 15.9, "lowest_plasma_frequency_eV": 3.41, "highest_plasma_frequency_eV": 4.01, "resistivity_times_mean_free_path_along_best_axis_1e-16_ohm_m2": 13.8, "resistivity_times_mean_free_path_along_worst_axis_1e-16_ohm_m2": 19.2}, "structure": {"cell": {"a": 11.383, "b": 4.301, "c": 9.064, "beta": 111.94}, "sites": [["La", "2a", 0, 0, 0], ["La", "4i", 0.3237, 0, 0.348], ["Ni", "4i", 0.3887, 0, 0.7251], ["Au", "4i", 0.0448, 0, 0.3728], ["Au", "4i", 0.2824, 0, 0.925]], "relaxed_in": "r²SCAN", "starting_structure": "a calculated one from the Alexandria database"}, "ground_state": {"method": "r²SCAN", "program": "dft", "energy_above_hull_meV_per_atom": 60, "magnetic_order": "none"}, "notes_on_the_results": {"notes": ["The plasma frequency is 4.01 eV along b, 3.63 at 8° from a and 3.41 at 8° from the normal to the ab plane, with a root mean square of 3.69. On their own k-mesh, these sums have 0.72 states per eV and atom at the Fermi level.", "The resistivity times λ is 13.8 × 10⁻¹⁶ Ω m² along b, 15.5 at 19° from a and 19.2 at 19° from the normal to the ab plane, with a harmonic mean of 15.9."]}, "run_times": {"this_property": ["r²SCAN single point with band energies, 8 runs (9 atoms, 240 k-points): from 15 s (bands at 125 k-points) to 44 s (bands at 1,093 k-points) on 16 vCPUs (AMD EPYC), summing to 4.2 min.", "BoltzTraP2, band interpolation and Boltzmann transport, 4 runs (9 atoms, 6 bands): from 3 s (125 irreducible k-points) to 25 s (2,186 irreducible k-points) on 4 vCPUs (AMD EPYC), summing to 37 s.", "Together these used 69 vCPU-minutes."]}}